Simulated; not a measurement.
{"formula": "Ba2Bi", "space_group": "I4/mmm", "property": "phonon-limited electrical resistivity", "method": {"name": "Harmonic phonons and their coupling to the electrons by linear response in PBEsol, with spin–orbit coupling, and then the Boltzmann equation, whose result our own script scales to the converged plasma energy", "program": "dft", "known_error": "In our tests on 16 heavy metals it gave 0.6 to 1.3 times the measured resistivities, and typically 0.85 times."}, "notes": ["The mesh of phonons stands for a supercell 15 Å wide. The electrons' smearing of 0.4 eV, with which the phonons were calculated, can hide a weak charge-density wave. For the sums over the Fermi surface, the phonons and their coupling were interpolated onto a much denser mesh.", "The resistivity that is given without an axis is the inverse of the conductivity's mean over directions, the mean free path is a mean too, and the plasma energy a root mean square.", "In our tests on 19 superconductors, which were without spin–orbit coupling, λ in PBEsol missed the value inferred from experiment by a factor of 1.4 on average.", "It's in PBEsol since we don't run r²SCAN's linear response with spin–orbit coupling."], "caution": "Some of these results are doubtful; see the notes after them.", "values": {"resistivity_300K_microohm_cm": 190, "resistivity_by_axis_300K_microohm_cm": {"a": 130, "c": 1200}, "resistivity_rise_300K_percent_per_K": 0.34, "resistivity_77K_microohm_cm": 46, "resistivity_of_8nm_wire_along_best_of_three_axes_300K_microohm_cm": 170, "current_weighted_mean_free_path_300K_nm": 2.6, "drude_lifetime_300K_fs": 7.7, "electronic_thermal_conductivity_by_wiedemann_franz_300K_W_per_m_K": 3.8, "plasma_energy_eV": 1.8, "plasma_energy_by_axis_eV": {"a": 2.2, "c": 0.66}, "root_mean_square_fermi_speed_1e6_m_per_s": 0.29, "states_of_both_spins_at_fermi_level_per_eV_per_atom": 0.67, "electron_phonon_coupling_lambda": 0.52, "transport_electron_phonon_coupling": 0.61, "phonon_energy_below_which_half_of_the_transport_coupling_lies_meV": 4.9, "phonon_energy_below_which_half_of_the_resistivity_at_77K_lies_meV": 4.8}, "structure": {"cell": {"a": 5.266, "c": 19.185}, "sites": [["Ba", "4c", 0, 0.5, 0], ["Ba", "4e", 0, 0, 0.1796], ["Bi", "4e", 0, 0, 0.3656]], "relaxed_in": "r²SCAN+rVV10", "starting_structure": "a calculated one from the Materials Project"}, "ground_state": {"method": "r²SCAN+rVV10", "program": "dft", "energy_above_hull_meV_per_atom": 20, "magnetic_order": "none"}, "notes_on_the_results": {"notes": ["A separate calculation in r²SCAN, without spin–orbit coupling, gave 120 μΩ cm at 300 K, so either value may be well off.", "The values aren't for the structure given, but for the one to which it relaxes again in PBEsol without dispersion forces or spin–orbit coupling, where its volume is 3.1% smaller.", "In μΩ cm, the resistivity is 1207 times the transport coupling, λ_tr, over the square of the plasma energy in eV, times 0.99 for how fully 300 K excites the phonons, and times 0.86 for the rest: the current favours the states that scatter least, and the bands change within kT of the Fermi level. The rise with temperature and the value at 77 K are by Ziman's formula, which at 77 K lay 10 to 80% above the full Boltzmann equation in our tests.", "The mean free path is so short that a real crystal's resistivity would begin to saturate, below the value given. The wire is a square one along a, the best of three directions at right angles, whose walls scatter every electron diffusely. Wires in other directions may differ: in our two tests on cubic metals, they gave up to 7% more in NiAl, and about twice as much in ReO₃.", "The mean free path isn't scaled to the converged plasma energy, and its convergence with the mesh for the Fermi surface wasn't checked. With an eighth of the points on the mesh for the Fermi surface, the resistivity comes out 2% lower, and changes by up to 2% along single directions, and the wire's differs by 1%. The density of states on the mesh for the Fermi surface is 5% below the converged one, so λ is probably about as much too low. The figure that is given for the states at the Fermi level is the converged one, and not the mesh's. The phonons' own mesh wasn't refined. The phonons were calculated directly at none of the wavevectors that would double the primitive cell, so an instability there could be missed."]}, "run_times": {"this_property": ["PBEsol single point (6 atoms, 36 k-points): 5 s on 4 vCPUs (AMD EPYC).", "PBEsol relaxation, 2 runs (6 atoms): 10 s (147 k-points, 5 steps) and 16 s (392 k-points, 4 steps) on 4 vCPUs (AMD EPYC).", "PBEsol+SOC DFPT electron–phonon coupling with its ground state, Boltzmann resistivity and Eliashberg equations (6 atoms, 72 k-points, 9-point q-mesh, 1,944-point fine k- and q-mesh): 37 min on 60 vCPUs (Intel Xeon).", "Together these used 37 vCPU-hours."]}}